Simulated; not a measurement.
{"molecule": "Ga(MeCp)Me2", "what": "The cross section and rate for the ionisation of dimethyl(methylcyclopentadienyl)gallium by electrons, with its polarisability, in the gas", "formula": "C8H13Ga", "ligands": {"MeCp": "methylcyclopentadienyl", "Me": "methyl"}, "about": "Each species is calculated as one molecule in vacuum, in its lowest form found. Molecules are chosen to fill series, and some have never been made.", "series": ["The ions of M(MeCp)Me2, in the gas", "The ions of GaMe2X, in the gas", "The ions of Ga(MeCp)Meₙ, in the gas"], "method": {"structure": "The lowest form found of the neutral, a singlet, from starts that the learned potential OrbMol-v2 proposed. It was relaxed in ωB97X-D3(BJ), in PySCF.", "cross_section": "The binary-encounter-Bethe (BEB) model of Kim and Rudd (Phys. Rev. A 50, 3954), a formula with no fitted constant, on the binding and kinetic energies of Hartree–Fock orbitals from PySCF 2.15.1. Those are in def2-TZVP. The level with the largest share (93%) of the orbital that ωB97X-D3(BJ)'s ion lacks is moved to ωB97M-V's vertical ionisation energy, as is any that lies above that, and the others keep Hartree–Fock's energies, which are often too deep. The rates depend strongly on those levels, so they're rougher than the peak. It's the total over all the ions that a collision gives, but leaves out excitation followed by autoionisation. Orbitals of like energies are listed together. Atoms beyond Ne have that basis uncontracted, and SBKJC core potentials, after Huo and Kim (Chem. Phys. Lett. 319, 576). Ionisation from those cores is left out.", "on_G₀W₀'s_levels": "The same sum, on ωB97X-D3(BJ)'s orbitals in that basis, with their binding energies from PySCF's G₀W₀ (density-fitted, by analytic continuation), and with no level moved. Each estimates a band of the photoelectron spectrum, without spin–orbit coupling, though beyond about 20 eV a real band often breaks up into satellites. Levels that DFT puts deeper than 40 eV only keep DFT's energies, and are marked so. A level's make-up is Löwdin's, in the free atoms' orbitals.", "dipole_and_polarisability": "ωB97M-V without its VV10 term, in PySCF, with all electrons in x2c-TZVPPall and diffuse functions. The polarisability is the electronic part alone, from the dipole in small static fields."}, "checks_against_measurements": ["On 13 measured peak cross sections of main-group molecules (etchants, CO2 and halides of Si, Ga, Ge and Sn), BEB on Hartree–Fock's levels is off by a mean of 1.54 Å² (20.6%), and it misses the limits that were set beforehand (20% in values, 50% in their differences, and 85% of those with the right sign). Its mean signed error is -9.8%, and its largest is 3.71 Å². Its differences between related molecules are 38% off, and 10 of the 11 that are clearly not zero have the right sign. On those 13, BEB on G₀W₀'s levels is off by 22.7%, and misses the limits too. On 7 more (alcohols, oxides of nitrogen and C2H2), which are too few to judge, the two are off by 12.5% and 20.6%, or 16.1% and 19.5% with a rough value for SiMe4.", "The rates, and the cross sections away from the peak, aren't checked.", "On 240 measured photoelectron bands up to 20 eV, of 50 small closed-shell molecules with no metal (matched in order), G₀W₀ is off by a mean of 0.24 eV (1.6%) and at most 1.0 eV, which passes the limit of 3% that was set beforehand. On 58 measured first bands of closed shells, many with heavy atoms, G₀W₀ is off by a mean of 0.15 eV (1.3%) and at most 0.5 eV, which passes the limit of 3% that was set beforehand. Radicals' aren't checked.", "On 16 measured polarisabilities (of hydrides, halides, three metallocenes and OsO4), ωB97M-V is off by a mean of 0.31 Å³ (3.6%), which passes the limit of 6% that was set beforehand, as do its trends. It had no case like this one, so this counts as unchecked."], "vertical_ionisation_energy_eV": {"ωB97M-V": 8.02, "PBE0-D3(BJ)": 7.92, "r²SCAN-D4": 7.82, "B2GP-PLYP-D3(BJ)": 8.09}, "Hartree–Fock_orbitals_[binding_eV,kinetic_eV,electrons]": [[8.2, 31.1, 2, "moved to the ionisation energy"], [8.5, 31.2, 2], [10.5, 33.8, 2], [12.2, 30.8, 2], [13.4, 35.6, 2], [13.9, 38.4, 2], [14.5, 26.9, 4], [14.5, 30.9, 6], [14.7, 25.5, 2], [15.1, 26.4, 2], [15.6, 28.4, 2], [16.2, 23.9, 2], [18.3, 30.5, 2], [19.5, 33.8, 2], [20.2, 35.5, 2], [24.4, 39.1, 4], [24.9, 37.5, 2], [25.9, 42.7, 2], [27.5, 39.6, 2], [31.0, 251.2, 2], [31.3, 345.6, 8], [31.9, 141.6, 2], [122.5, 166.7, 6], [178.4, 88.6, 2], [305.3, 435.9, 16]], "BEB_cross_section_Å²": {"10 eV": 0.767, "12 eV": 1.77, "15 eV": 3.67, "20 eV": 8.52, "30 eV": 15.5, "50 eV": 21.3, "70 eV": 22.5, "100 eV": 21.9, "200 eV": 17.4, "500 eV": 10.3, "1000 eV": 6.34}, "its_peak": {"eV": 73, "Å²": 22.5}, "BEB_rate_coefficient_for_Maxwellian_electrons_m³_per_s": {"kT = 2 eV": {"value": 9.5e-16, "with_the_methods'_highest_and_lowest_ionisation_energies": [9.3e-16, 1e-15]}, "kT = 3 eV": {"value": 6e-15, "with_the_methods'_highest_and_lowest_ionisation_energies": [5.9e-15, 6.2e-15]}, "kT = 5 eV": {"value": 3.3e-14, "with_the_methods'_highest_and_lowest_ionisation_energies": [3.3e-14, 3.4e-14]}, "kT = 10 eV": {"value": 1.6e-13, "with_the_methods'_highest_and_lowest_ionisation_energies": [1.6e-13, 1.6e-13]}}, "on_G₀W₀'s_levels": {"G₀W₀_levels_[binding_eV,kinetic_eV,electrons,make-up]": [[8.1, 34.2, 2, "88% C 2p"], [8.4, 33.4, 2, "91% C 2p"], [9.9, 36.0, 2, "74% C 2p"], [11.4, 32.9, 2, "75% C 2p"], [12.3, 36.5, 2, "73% C 2p, 25% H 1s"], [12.5, 39.6, 2, "87% C 2p"], [13.2, 35.1, 4, "70% C 2p, 26% H 1s"], [13.7, 27.6, 6, "60% C 2p, 36% H 1s"], [14.0, 26.0, 4, "60% C 2p, 31% H 1s"], [14.5, 28.9, 2, "62% C 2p, 32% H 1s"], [14.7, 24.9, 2, "73% C 2p"], [16.4, 32.6, 2, "63% C 2p, 22% H 1s"], [17.4, 33.8, 2, "55% C 2p, 23% H 1s"], [17.8, 36.6, 2, "51% C 2p, 24% C 2s"], [21.1, 43.3, 2, "46% C 2s, 29% C 2p"], [21.7, 49.6, 4, "48% C 2s, 36% H 1s"], [22.1, 50.5, 2, "51% C 2s, 27% C 2p"], [23.6, 59.0, 2, "53% C 2s, 21% C 2p"], [25.3, 337.1, 10, "95% Ga 3d"], [26.6, 44.2, 2, "63% C 2s, 22% C 2p"], [104.7, 165.6, 6, "100% Ga 3p", "DFT's"], [155.6, 87.9, 2, "99% Ga 3s", "DFT's"], [279.3, 435.5, 16, "99% C 1s", "DFT's"]], "BEB_cross_section_Å²": {"10 eV": 0.736, "12 eV": 1.85, "15 eV": 4.51, "20 eV": 10.1, "30 eV": 18.0, "50 eV": 24.1, "70 eV": 25.3, "100 eV": 24.4, "200 eV": 19.3, "500 eV": 11.5, "1000 eV": 7.03}, "its_peak": {"eV": 71, "Å²": 25.3}, "BEB_rate_coefficient_for_Maxwellian_electrons_m³_per_s": {"kT = 2 eV": 1e-15, "kT = 3 eV": 6.8e-15, "kT = 5 eV": 3.9e-14, "kT = 10 eV": 1.9e-13}, "agreement": "Its first level, at 8.15 eV, is 2% above ωB97M-V's vertical ionisation energy. Its peak is 12% above that on Hartree–Fock's levels, and its rate at kT = 3 eV is 14% above theirs."}, "in_ωB97M-V": {"dipole_moment_D": 0.75, "mean_polarisability_Å³": 18.4}, "atoms_in_ωB97X-D3(BJ)_Å": "Ga 0.000 0.000 0.000; C 0.701 2.499 -1.767; C 0.978 2.619 -0.390; C 0.599 3.773 0.496; C 1.629 1.429 0.030; C 1.740 0.553 -1.136; C 1.153 1.251 -2.224; H 0.154 3.234 -2.363; H 0.891 4.731 0.038; H 1.087 3.702 1.479; H -0.491 3.811 0.663; H 2.148 1.284 0.980; H 2.371 -0.336 -1.199; H 1.056 0.864 -3.240; C 0.359 -1.570 1.137; H 1.433 -1.691 1.346; H -0.171 -1.485 2.100; H 0.001 -2.492 0.650; C -1.782 0.636 -0.499; H -2.337 0.919 0.409; H -2.348 -0.171 -0.992; H -1.741 1.502 -1.172", "run_times": ["ωB97X-D3(BJ) relaxations of a neutral species, with its vibrations, and its single points in four functionals and with spin–orbit coupling, and its ions at that structure, its Hartree–Fock orbitals and its dipole in small fields, in PySCF (22 atoms): 2,411 s on 8 vCPUs (AMD EPYC).", "ωB97X-D3(BJ) single points of a neutral and its cation, with the neutral's Hartree–Fock orbitals and G0W0 levels, in PySCF (22 atoms): 209 s on 8 vCPUs (AMD EPYC)."]}